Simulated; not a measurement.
{"formula": "V2Ni3Ir4", "space_group": "C2/m", "property": "plasma frequency and Fermi velocity", "method": {"name": "r²SCAN", "program": "The DFT code and BoltzTraP2 26.3.1", "known_error": "In our tests on 28 metals, its plasma frequencies missed the measured ones by 13% in the median and were mostly too high, most of all in the magnets Fe and FeSn, at 1.7 and 2.6 times the measured."}, "notes": ["BoltzTraP2 interpolated the bands from 3588 irreducible k-points. The sums over the Fermi surface are at 300 K, without spin–orbit coupling. The plasma frequency is Drude's, unscreened. All electrons are taken to have one mean free path λ, which isn't calculated. Correlations that make electrons heavier are left out.", "These are the figures of the magnetic order that is given, and can change much with that order."], "caution": "The crystal's structure or ground state is in some doubt; see the notes after the results.", "values": {"plasma_frequency_eV": 3.63, "rms_fermi_velocity_1e5_m_per_s": 2.63, "resistivity_times_mean_free_path_1e-16_ohm_m2": 11.1, "lowest_plasma_frequency_eV": 3.3, "highest_plasma_frequency_eV": 3.95, "resistivity_times_mean_free_path_along_best_axis_1e-16_ohm_m2": 9.75, "resistivity_times_mean_free_path_along_worst_axis_1e-16_ohm_m2": 13.5, "spin_polarisation_of_current_percent": -8}, "structure": {"cell": {"a": 8.094, "b": 3.771, "c": 7.808, "beta": 105.67}, "sites": [["V", "4i", 0.3309, 0, 0.7821], ["Ni", "2a", 0, 0, 0], ["Ni", "4i", 0.3339, 0, 0.4518], ["Ir", "4i", 0.0055, 0, 0.338], ["Ir", "4i", 0.3372, 0, 0.1133]], "relaxed_in": "r²SCAN", "starting_structure": "a calculated one from the Alexandria database"}, "ground_state": {"method": "r²SCAN", "program": "dft", "energy_above_hull_meV_per_atom": 66, "magnetic_order": "ferromagnetic"}, "notes_on_the_results": {"notes": ["The plasma frequency is 3.95 eV at 2° from a, 3.62 along b and 3.30 at 2° from the normal to the ab plane, with a root mean square of 3.63.", "The resistivity times λ is 9.75 × 10⁻¹⁶ Ω m² along a, 10.6 along b and 13.5 normal to the ab plane, with a harmonic mean of 11.1.", "The mean plasma frequency is 2.47 eV for the majority spin and 2.67 eV for the minority spin, which add in squares. In these sums the two spins have 0.38 and 0.56 states per eV and atom, with root-mean-square velocities of 2.82 and 2.49 × 10⁵ m/s. With one relaxation time, the current's spin polarisation is 8%, in favour of the minority spin.", "The remaining notes are on the crystal's structure and ground state.", "DFT often gives a metal weak moments that the real one lacks, so this one's may not be real."]}, "run_times": {"this_property": ["r²SCAN single point with band energies, 15 runs (9 atoms, 864 k-points, spin-polarised): from 19 s (bands at 320 k-points) to 92 s (bands at 512 k-points) on 16 vCPUs, summing to 12 min.", "BoltzTraP2, band interpolation and Boltzmann transport, 3 runs (9 atoms, 17 bands): from 4 s (180 irreducible k-points) to 11 s (1,334 irreducible k-points) on 4 vCPUs (AMD EPYC), summing to 20 s.", "BoltzTraP2, band interpolation and Boltzmann transport (9 atoms, 17 bands, 3,588 irreducible k-points): 41 s on 32 vCPUs (AMD EPYC).", "Together these used 3.5 vCPU-hours."]}}